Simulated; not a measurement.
{"formula": "Ti5CoPd4", "space_group": "Pmm2", "property": "magnetic ground state among collinear orders", "method": {"name": "r²SCAN", "program": "dft", "known_error": "On metals of V to Ni other than oxides and halides in our tests, it told rightly whether a magnet has a net moment or is an antiferromagnet in 82 of 96, made strong magnets' net moments 14% too large on average, and gave moments to 13 of 22 that have no magnetic order. Its competing phases and elements may have used any of our builds. Put on one zero, their energies agreed within 0.13 meV per atom in nine of ten, but about one magnetic run in fifty ended in another state."}, "notes": ["The moments are spins alone, and a site's is that within a sphere whose radius is about 0.4 of its atom's shortest bond.", "A label such as Ti1 counts that element's sites, in the structure's order.", "r²SCAN puts the magnetic metals Cr, Fe and Co too low in energy beside many of their compounds, so one that has been made can seem unstable, most of all where that element is among its competing phases.", "Plain r²SCAN's moments in the antiferromagnetic metals that we tested were about right where the measured ones are large, but 1 to 2 μB too high where those are about 2 μB or less. Plain r²SCAN also gives moments, small or large, to many metals that have no magnetic order."], "caution": "Some of these results are doubtful; see the notes after them.", "values": {"magnetic_order": "antiferromagnetic", "kind_of_order_is_decided_in_this_method": true, "net_moment_μB_per_formula_unit": 0.0, "site_moments_μB": {"Ti1": [0.66, -0.66], "Ti2": [0.61, -0.61], "Ti3": [0.44, -0.44], "Co": [1.45, -1.45]}, "list_of_orders_from_another_structure_or_filling": [{"order": "the ground state's order (spins opposed in half of the Ti1–Ti1 pairs at 3.25 Å, half of the Co–Co pairs at 3.25 Å and half of the Co–Ti2 pairs at 4.89 Å)", "energy_meV_per_magnetic_atom": -17.8}, {"order": "parallel spins", "energy_meV_per_magnetic_atom": 0}, {"order": "spins opposed in all of the Ti1–Ti1 pairs at 3.25 Å, none of the Co–Co pairs at 3.25 Å and half of the Co–Ti2 pairs at 4.89 Å", "energy_meV_per_magnetic_atom": 6.1}]}, "structure": {"cell": {"a": 2.871, "b": 14.27, "c": 3.684}, "sites": [["Ti", "1a", 0, 0, 0], ["Ti", "2g", 0, 0.2026, 0.0002], ["Ti", "2g", 0, 0.4087, 0.9965], ["Co", "1d", 0.5, 0.5, 0.4886], ["Pd", "2h", 0.5, 0.1011, 0.5], ["Pd", "2h", 0.5, 0.3035, 0.5017]], "relaxed_in": "r²SCAN", "starting_structure": "a calculated one from the Alexandria database"}, "ground_state": {"method": "r²SCAN", "program": "dft", "energy_above_hull_meV_per_atom": 60}, "notes_on_the_results": {"notes": ["By their coarse meshes of k-points, the list's energies can be several meV off.", "The runs in the list of orders had another structure, spin state or filling of the orbitals than the ground state, so their energies don't measure the coupling of its spins.", "The crystal's structure is within 0.1 Å of space group Pmmm.", "The crystal's relaxation began in space group P4/mmm with 10 atoms in the primitive cell, and didn't keep that symmetry.", "Spins are parallel out to 2.87 Å, and opposed in all of the Co–Co pairs at 3.68 Å and in all at 4.67 Å. The spins form alternating (001) layers, 3.7 Å apart. In the usual tetragonal axes of the undistorted crystal, they are (100) layers.", "This is the lowest state found from nine collinear starts. The list's distances and energies, per Co, are from rougher runs with fewer k-points, on the structure to which parallel spins first relaxed. With the two compared states relaxed and with the full k-points, this state lies 149 meV per Co below parallel spins. The list leaves out further states, from +15.1 up.", "This order ends lower than in the list, after a relaxation that strains the crystal by up to 12.6%.", "Parallel spins gain 84 meV per Co by a distortion that changes the crystal's symmetry, to which an opposed order led, and the comparison allows for that."]}}